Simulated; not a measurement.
{"formula": "Bi3AsTe6", "space_group": "R3m", "property": "quasiparticle band gap", "method": {"name": "G₀W₀ from r²SCAN, without phonons or spin–orbit coupling", "program": "dft", "known_error": "In our tests on nine simple compounds of Tl, Pb or Bi, G₀W₀ from r²SCAN was 0.7 eV too wide on average without spin–orbit coupling."}, "notes": ["Spin–orbit coupling on Bi and Te can narrow the gap by tenths of an eV or more where their p or d states form a band edge, above all a degenerate one.", "The DFT code gives the quasiparticle levels, and our own scripts extrapolate them in plane waves and k-points and interpolate them onto a denser mesh of k-points."], "structure": {"cell": {"a": 4.304, "c": 62.139}, "sites": [["Bi", "3a", 0, 0, 0], ["Bi", "3a", 0, 0, 0.1056], ["Bi", "3a", 0, 0, 0.506], ["As", "3a", 0, 0, 0.6049], ["Te", "3a", 0, 0, 0.2009], ["Te", "3a", 0, 0, 0.2998], ["Te", "3a", 0, 0, 0.4107], ["Te", "3a", 0, 0, 0.6952], ["Te", "3a", 0, 0, 0.8058], ["Te", "3a", 0, 0, 0.9148]], "relaxed_in": "r²SCAN+rVV10", "starting_structure": "a calculated one, made by putting other elements into a structure from the Materials Project or the Crystallography Open Database and relaxing it with the learned potential PET-OMat"}, "values": {"band_gap_eV": 0.67, "gap_type": "direct", "valence_top_at": "Γ", "conduction_bottom_at": "Γ", "least_direct_gap_eV": 0.67, "numerical_error_eV": 0.06, "quasiparticle_weight_at_valence_top": 0.76, "quasiparticle_weight_at_conduction_bottom": 0.77, "gap_between_the_same_states_in_r²SCAN_eV": 0.5, "gap_between_the_same_states_with_bare_exchange_eV": 3.8, "band_gap_with_spin_orbit_eV": null}, "ground_state": {"method": "r²SCAN+rVV10", "program": "dft", "energy_above_hull_meV_per_atom": 21, "band_gap_eV": 0.47, "band_gap_with_spin_orbit_eV": 0.0, "magnetic_order": "none"}, "notes_on_the_results": {"notes": ["G₀W₀ starts from r²SCAN without rVV10, whose gap on this structure is 0.50 eV.", "On 49 k-points, with the screening and the empty bands cut off at 100 eV, G₀W₀'s gap is an unconverged 0.61 eV. Extrapolating the mesh, from 25 and 49 points, changes that by +0.01 eV. Extrapolating the basis, by runs with harder PAW files and cutoffs of up to 260 eV on a coarser mesh, and by a remainder that is fitted to higher cutoffs in small cells, changes it by +0.04 eV. The numerical error is about ±0.06 eV, mostly from the basis.", "The gap with spin–orbit coupling isn't given as a value. The coupling leaves r²SCAN with little or no gap. Adding its shifts all the same would leave 0.23 eV, which may be far out."]}, "run_times": {"this_property": ["G₀W₀@r²SCAN quasiparticle energies with their ground state, 3 runs (10 atoms): from 25 s (25 k-points, 832 bands, 100 eV screening cutoff) to 65 s (4 k-points, 3,253 bands, 260 eV screening cutoff) on 16 vCPUs (AMD EPYC), summing to 2.4 min.", "G₀W₀@r²SCAN quasiparticle energies with their ground state, 3 runs (10 atoms, 4 k-points): from 12 s (832 bands, 100 eV screening cutoff) to 45 s (1,689 bands, 165 eV screening cutoff) on 4 vCPUs (AMD EPYC), summing to 77 s.", "r²SCAN+rVV10 single point with band energies, 2 runs (10 atoms, 100 k-points): 10 s (bands at 2 k-points) and 15 s (bands at 11 k-points) on 4 vCPUs.", "r²SCAN single point, 2 runs (10 atoms): 11 s (49 k-points) and 21 s (169 k-points) on 4 vCPUs (AMD EPYC).", "r²SCAN single point with band energies, 3 runs (10 atoms, 100 k-points): from 6 s (bands at 2 k-points) to 36 s (bands at 48 k-points) on 4 vCPUs (AMD EPYC), summing to 57 s.", "r²SCAN+SOC single point with band energies (10 atoms, 49 k-points, with a search for the band edges over many further k-points): 74 s on 16 vCPUs (AMD EPYC).", "Together these used 70 vCPU-minutes."]}}